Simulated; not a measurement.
{"formula": "Mg14CoCrO16", "space_group": "P4/mmm", "property": "band gap", "method": {"name": "HSE06, without phonons or spin–orbit coupling", "program": "dft", "known_error": "In our tests HSE06 left no gap in two magnets that are measured to have one of about 1 eV or more."}, "notes": ["The calculation keeps the crystal's symmetry, so it could miss a gap that needs orbitals or charges to order, or atoms to pair.", "The remaining notes are on the crystal's structure and ground state.", "r²SCAN+U can choose the wrong magnetic order, or give one to a crystal that really has none."], "caution": "The crystal's structure or ground state is in some doubt; see the notes after the results.", "values": {"band_gap_eV": 0.0, "sizes_of_the_largest_moments_within_atomic_spheres_μB": {"Cr": 2.89, "Co": 2.28}}, "structure": {"cell": {"a": 8.42, "c": 4.224}, "sites": [["Mg", "2e", 0, 0.5, 0.5], ["Mg", "4k", 0.2462, 0.2462, 0.5], ["Mg", "4l", 0.2474, 0, 0], ["Mg", "4n", 0.2481, 0.5, 0], ["Co", "1b", 0, 0, 0.5], ["Cr", "1d", 0.5, 0.5, 0.5], ["O", "1a", 0, 0, 0], ["O", "1c", 0.5, 0.5, 0], ["O", "2f", 0, 0.5, 0], ["O", "4j", 0.2505, 0.2505, 0], ["O", "4m", 0.2607, 0, 0.5], ["O", "4o", 0.2558, 0.5, 0.5]], "relaxed_in": "r²SCAN+U (U = 2.3 eV on Co and 1 eV on Cr)", "starting_structure": "a calculated one from the Materials Project"}, "ground_state": {"method": "r²SCAN+U", "program": "dft", "energy_above_hull_meV_per_atom": 58, "band_gap_eV": 0.0, "magnetic_order": "ferromagnetic", "kind_of_order_is_decided_in_this_method": false}, "notes_on_the_results": {"notes": ["Neither spin has a gap at the Fermi level in HSE06.", "The remaining notes are on the crystal's structure and ground state.", "The lowest calculated mixture of competing phases rests on the fitted energy of Co, with which that metal's compounds are usually off by 0.1 eV for each of its atoms, and seldom by over 0.3. Alloys and other metal-rich compounds of Co are left out in r²SCAN+U, and one of them might lower the mixture.", "The magnetic order is undecided, since the lowest states are too close to rank with confidence.", "The ground state's Fermi level lies about 1.1 eV below a gap of about 0.4 eV, with 2 holes between them for every 32 atoms.", "The crystal comes out as a metal with its U, which suits insulators: a U favours moments, and an order of charges or orbitals that would open a gap can be missed."]}, "run_times": {"this_property": ["HSE06 single point (32 atoms, 64 k-points, spin-polarised): 1.9 min on 16 vCPUs (Intel Xeon).", "HSE06 single point (32 atoms, 64 k-points, spin-polarised): 2.6 min on 32 vCPUs (Intel Xeon).", "PBEsol+U single point, 2 runs (32 atoms, 8 k-points, spin-polarised): 20 to 21 s each on 4 vCPUs (Intel Xeon).", "PBEsol+U search for the lowest filling of the orbitals (32 atoms, 8 k-points, spin-polarised, light settings): 9.7 min on 4 vCPUs (Intel Xeon).", "Together these used 2.6 vCPU-hours."]}}